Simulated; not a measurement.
{"formula": "Ba2In2O5", "space_group": "I-42m", "property": "piezoelectric response", "method": {"name": "r²SCAN, from the Berry phases and stresses of strained cells, the Born charges and the vibrations at Γ, at 0 K", "program": "dft", "known_error": "In our tests of r²SCAN on three crystals like wurtzite, d₃₃ was 2 to 20% from the measured one, and a soft crystal's coefficients, or those whose electrons' and atoms' parts largely cancel, can be much further off."}, "notes": ["The coefficients are the independent ones of one domain, in Voigt's notation, with x along a and y in the plane of a and b. e is for a held strain, and d for a free crystal. Both change sign in the inverted crystal.", "The remaining notes are on the crystal's structure and ground state.", "The gap of an oxide of Zn, Cd, In or tetravalent Sn in r²SCAN is often half the real one."], "caution": "The crystal's structure or ground state is in some doubt; see the notes after the results.", "structure": {"cell": {"a": 5.813, "c": 9.261}, "sites": [["Ba", "4c", 0, 0.5, 0], ["In", "4e", 0, 0, 0.2228], ["O", "2a", 0, 0, 0], ["O", "8i", 0.2252, 0.2252, 0.3172]], "relaxed_in": "r²SCAN", "starting_structure": "a calculated one from the Alexandria database"}, "values": {"largest_longitudinal_e_C_per_m2": 1.07, "largest_longitudinal_d_pC_per_N": 14.0, "largest_shear_d_pC_per_N": 24.8, "size_of_hydrostatic_d_pC_per_N": 0.0, "largest_longitudinal_g_mV_m_per_N": 84.8, "largest_thickness_coupling_k2_percent": 5.1, "largest_shear_thickness_coupling_k2_percent": 13.8, "largest_clamped_film_e31f_C_per_m2": 1.17, "largest_harvesting_figure_GPa": 8.8, "e_C_per_m2": {"e14": 0.97, "e36": 0.84}, "d_pC_per_N": {"d14": 24.8, "d36": 23.4}, "elastic_constants_GPa": {"C11": 154, "C12": 59.2, "C13": 84.5, "C33": 117, "C44": 39.0, "C66": 35.6}}, "ground_state": {"method": "r²SCAN", "program": "dft", "energy_above_hull_meV_per_atom": 71, "magnetic_order": "none"}, "notes_on_the_results": {"notes": ["The longitudinal e is largest in size along (x, y, z) = (0.58, 0.58, 0.58), at +1.07 C/m². Of that, −0.51 comes from the electrons with the atoms held, and +1.58 from the atoms' shifts.", "A plate's most nearly longitudinal thickness vibration has a coupling k² of up to 5.1%, with the plate's normal along (x, y, z) = (0.57, 0.57, 0.59). Along it, the static permittivity with the cell held is 16.2, and the stiffness against stretching is 148 GPa. A shear thickness vibration's k² is up to 13.8%, with the normal along the lattice's [110]. Its motion is along (x, y, z) = (0.00, 0.00, 1.00), with an e of 0.97 C/m² in size and a stiffness at zero field of 39.0 GPa. The static permittivity along that normal is 16.9.", "In a film that its substrate holds in the plane, the transverse coefficient e₃₁,f, which is the charge on its faces for a stretch in the plane, is up to 1.17 C/m² in size, with the film's normal along (x, y, z) = (0.42, 0.76, 0.49). With that normal, e₃₁,f is −1.17 C/m² for a stretch along (x, y, z) = (0.79, −0.04, −0.61), against −0.56 for one across that. Of the −1.17, +0.55 comes from the electrons with the atoms held, and −1.72 from the atoms' shifts. The harvesting figure e₃₁,f²/ε is up to 8.8 GPa, with the normal along (x, y, z) = (0.44, 0.74, 0.51), where the film's relative permittivity is 17.5.", "In size, the largest longitudinal d is 14.0 pC/N, along (x, y, z) = (0.58, 0.58, 0.58). The largest voltage coefficient g of a plate with electrodes on its faces, which is d over the free crystal's permittivity, both along its normal, is 84.8 mV m/N, along (x, y, z) = (0.57, 0.57, 0.59). The largest shear coefficient of any cut is 24.8 pC/N in size, with the field along a, and the shear in the plane normal to the field. The crystal isn't polar, so an equal pressure on all sides gives no polarisation.", "The remaining notes are on the crystal's structure and ground state.", "Another structure of this formula, one from the Materials Project in space group Ima2, lies 70 meV per atom below the crystal."]}, "run_times": {"this_property": ["r²SCAN DFPT Γ-point phonons, permittivity and Born charges with their ground state (9 atoms, 5×5×5 k-mesh, further k-points of its own for the field's response): 20 s on 16 vCPUs (Intel Xeon).", "r²SCAN single point with Berry-phase polarisation, 5 runs (9 atoms, 5×5×5 k-mesh): 9 to 14 s each on 4 vCPUs (Intel Xeon), summing to 62 s.", "Together these used 9.5 vCPU-minutes."]}}